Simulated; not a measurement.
{"film": "amorphous In–Ga–Zn oxide (In:Ga:Zn = 10:1:1)", "defect": "one added Cl", "series": "Added Cl atoms in amorphous In–Ga–Zn oxide (In:Ga:Zn = 10:1:1), from site to site", "method": "Plane-wave PAW DFT in our DFT code, at the one k-point (¼, ¼, ¼) and at the film's own fixed lattice. r²SCAN found the structures, with the middle of a smooth cutoff at 330 eV in the searches and then at 540 eV. HSE06, DD-PBE0 and HISS are single points at those structures, at 510 eV. DD-PBE0 has 1/ε∞ = 0.25 of exact exchange, by the film's calculated ε∞, and HISS is a double range-separated hybrid. An even number of electrons was relaxed without spin, and then tested for a lower magnetic state in r²SCAN, but not in the hybrids. \"HSE06, relaxed\" is no single point, but has each structure converged again in HSE06. At each charge DFT relaxed starting structures about the site. Where a first round of those gave a form of the wanted sort, with an even number of electrons, a learned potential proposed more. The lowest form of that sort was taken, which needn't be the lowest in the cell. Where hops were searched, it then settled, step by step, into any lower minimum that it reaches with its charge kept, either over less than 0.2 eV or, if that minimum is no hop away, by a way no higher than its lowest hop. The film wasn't annealed about it. Only the ion Cl⁻ was searched, between the film's atoms or in the place of an O that it pushes out. The first starts lay within about 3.5 Å of the chosen O, and were followed wherever they relaxed to. A formation energy has the Fermi level at the same method's conduction edge, counts Cl from ½Cl₂ at rest, and has Kumagai and Oba's correction for a charge's images. The edges are from a 2×2×2 mesh through Γ. Electrons that spread over more than a quarter of the atoms are the band's, and give no value. Atoms' charges and spins, lengths and harmonic wavenumbers are r²SCAN's, the last with all but the defect's own atoms held. A free energy adds the ideal gases, those atoms' modes and an O₂'s spin states, less the chosen O's three modes for each O of the film that those atoms include or replace, and no other change in the film's vibrations or edges. To see whether the glass itself had relaxed, each of r²SCAN's forms was undone and relaxed, which can miss a gain. A form one hop away wasn't, and may include one. It's the end of a hop that was recorded, and others may end lower. In, Ga and Zn count as bonded to O, F or N within 2.65, 2.35 and 2.5 Å, and to Cl within 0.35 more. Two anions are bonded within 2.1 Å, or 2.3 with Cl. A metal's count of O leaves out an added O₂. Its bond to O is broken or made if it passes that length by 0.15 Å on both sides. Coordinates are in Å from the middle of the defect's anions, or from the O that has most of a lone hole, as are a form's distances to the chosen site and to other forms. The film's change leaves out any atom that is added or taken out, with its bonds.", "film's_making": "The film is modelled by 7 cubic, periodic and stoichiometric cells of 177 atoms, with no surface and no hydrogen of their own. A learned potential cooled each from a melt, at 30 K/ps from 1,900 to 700 K, at no pressure. Most compositions were cooled more slowly, but those like this one then tend to crystallise. 1 more of this film's cells was dropped for beginning to crystallise. r²SCAN relaxed the cells to zero pressure, though a cube keeps a shear stress of about 1 GPa, and aged them: it put a vacancy (neutral, and +2) or a proton at each O, or a hydride beside each metal atom, relaxed, undid that and relaxed again, and kept any form that was over 0.04 eV lower with no O–O or metal–metal bond. A wider search can still find lower ones. A sputtered or ALD film isn't made so, and its structure may differ.", "known_errors": "At 30 sites of ten such defects in three compositions, r²SCAN's search was repeated with up to twice the starts and other random shakes. Of their 55 forms, 51 kept their energy within 0.05 eV. The other four differed by 0.3 to 0.5 eV (20 to 35% of r²SCAN's mean gap), two each way, so a search can miss a lower form. In cells four times as large, relaxed again in r²SCAN at the lower cutoff and with no new search, 55 formation energies moved by 0.13 eV, and 39 levels by 0.12 (root mean squares; both about 9% of that gap). Those of charged added O, of two holes and of two trapped electrons moved by up to 0.5. At the same structures, 16 r²SCAN levels differed in VASP by 0.04 eV, and 47 formation energies by 0.08 (root mean squares; 3 and 6% of that gap).", "lab_check": "No energy or level of this defect in an amorphous film was compared with a measurement, so those and their trends with composition are unchecked. In crystals, the enthalpies of making ZnCl₂, GaCl₃ and InCl₃ from their metals' oxides and Cl₂, with O₂ given off, were compared with measured ones, at 298 K and with r²SCAN's harmonic modes. HSE06's were 0.06 eV off for each Cl (a root mean square; 25% of these small enthalpies), within our bar of 0.2 eV, r²SCAN's 28%, DD-PBE0's 24% and HISS's 9%. HSE06's changes between metals were off by 12% of the measured changes, within our bar of 50%. None has dispersion, which would lower these open crystals, so errors may cancel there. HSE06's gap of amorphous InGaZnO₄ is 21% under measured ones, and DD-PBE0's and HISS's are 8 to 9% over.", "cell": {"atoms": "In60 Ga6 Zn6 O105", "side_Å": 13.31, "film's_density_g/cm³": 6.57}, "site": "cell 6, site 122, an O that was chosen at random, apart from its cell's others, though its defect then led to a lower form of the cell", "cell's_gap_eV": {"r²SCAN": 1.08, "HSE06": 2.15, "DD-PBE0": 2.84, "HISS": 3.05, "HSE06, relaxed": 2.23}, "calculated_static_permittivity_in_the_correction": 14.6, "charges": [{"charge": "−1", "starting_structures": "45", "it_is": "a chloride ion", "its_anions": [{"atom": "Cl", "its_metals_(and_how_many_O_each_has)": "In at 2.63 Å (4 O), In at 2.66 Å (5 O)", "Bader_charge_e": -0.68}], "from_the_chosen_site_Å": 3.85, "film's_change": {"furthest_move": "O by 0.74 Å", "move_over_0.5_Å": "2 O and 1 Zn", "bonds_broken": "1 In–O and 1 Zn–O", "bonds_made": "2 In–O and 1 Zn–O"}, "atoms_within_3.5_Å_xyz": "Cl 0.00 0.00 0.00; In -1.35 2.24 0.28; In 0.85 -1.50 2.02; O 2.75 0.57 0.08; O -0.56 -2.70 0.81; Zn -1.75 0.83 -2.25; O -2.80 1.09 -0.72; O 0.33 3.08 -0.53; In 1.23 -0.70 -2.88; O -0.02 0.94 -3.14; In 1.02 -3.03 -0.73; O -0.26 -0.22 3.31; Ga -2.38 -2.16 0.91; O -0.11 -2.38 -2.39", "its_own_atoms'_wavenumbers_cm⁻¹": [236, 163, 123], "formation_energy_eV": {"r²SCAN": -0.8, "HSE06": -0.6, "DD-PBE0": -0.93, "HISS": -1.21, "HSE06, relaxed": -0.65}, "of_which_the_images'_correction_in_r²SCAN_eV": 0.08, "to_add_for_a_free_energy_eV": {"against": "1 bar of Cl₂", "100 °C": 0.33}}], "notes": ["Adding this defect and undoing it lowered the cell by 0.42 eV in r²SCAN, so the search began again from the lower cell, in which the chosen O may have moved, and all values are counted from that.", "At charge −1, the film doesn't go back once the defect is undone, but in r²SCAN stays 0.05 eV over where it began."], "note_on_the_runs": "A run of rough relaxations has up to four, with the time of all and the steps of the longest.", "run_times": ["rough r²SCAN relaxations of a search, in our DFT code, 31 runs (177 to 178 atoms): 90 to 1,769 s each on 4 vCPUs (AMD EPYC, AMD EPYC 9755, Intel Xeon).", "relaxations with a learned potential, and not DFT, 2 runs (178 atoms): 6 to 7 s each on one shared H100.", "r²SCAN relaxation and single point, in our DFT code, 5 runs (177 to 178 atoms): 183 to 429 s each on 8 vCPUs (AMD EPYC, AMD EPYC 9755, Intel Xeon).", "single points in HSE06, DD-PBE0, HISS, with the search for lower states, in our DFT code, 3 runs (177 to 178 atoms): 43 to 48 s each on one H100.", "HSE06 relaxation and single point, in our DFT code, 3 runs (177 to 178 atoms): 24 to 32 s each on one H100.", "r²SCAN force constants by finite differences, in our DFT code, 4 runs (177 to 178 atoms): 202 to 323 s each on 8 vCPUs (AMD EPYC, AMD EPYC 9755).", "the molecule Cl₂ in each method, with its modes, in our DFT code (2 atoms): 186 s on 8 vCPUs (Intel Xeon).", "rough r²SCAN relaxations of a search, in our DFT code (177 atoms): 35 s on 8 vCPUs (AMD EPYC).", "single points in r²SCAN, HSE06, DD-PBE0, HISS, with the search for lower states, in our DFT code (177 atoms): 146 s on one H100.", "single points in HSE06, with the search for lower states, in our DFT code (177 atoms): 44 s on one H100.", "r²SCAN relaxation and single point, in our DFT code (177 atoms): 12 s on one H200."]}